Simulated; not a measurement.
{"formula": "Ni(NH3)2Br2", "space_group": "C2/m", "property": "electric field gradients and quadrupole couplings", "method": {"name": "r²SCAN+U+rVV10 (U = 2.4 eV on Ni)", "program": "our DFT code", "known_error": "In our tests on 74 crystals, none a known magnet or with a U, 83 quadrupole couplings lay typically 10% from the measured ones, but small ones can be far off, and in four salts with nearly degenerate d orbitals Fe's Mössbauer splittings were mostly 1.6 to 3 times too large."}, "notes": ["The gradients are for atoms at rest. Vzz is the tensor's principal value of largest size. A coupling is the size of eQVzz/h, for the isotope's tabulated quadrupole moment Q (Stone, IAEA, INDC(NDS)-0833, 2021). A site's number counts its element's sites in the structure's order.", "The gradient at Ni is less sure than the known error says. In our repeats of gradients over 0.3 × 10²¹ V/m² that passed our other checks, our DFT code's and VASP's sizes differed by over a quarter at 17 of 48 sites of Ni and 12 of 44 of Ir, against 4% of all others.", "The gradients are those of the magnetic state, whose order, uneven filling of the orbitals or slight distortion can give a site a gradient or an asymmetry that the structure's symmetry forbids. Where it makes a site's atoms differ, the largest is given. An NQR line leaves out the hyperfine field of that order, which would split it.", "Our tests had no ²H, and no ¹⁴N in a molecule. Where water or a CH₃, NH₃ or NH₄ group turns, a measured coupling is an average, and can be far smaller.", "The remaining notes are on the crystal's structure and ground state.", "In our tests on oxides of divalent Mn or Ni, the gap in r²SCAN with a U was mostly too narrow, by up to 1.8 eV.", "r²SCAN+U+rVV10 can choose the wrong magnetic order, or give one to a crystal that really has none."], "caution": "The crystal's structure or ground state is in some doubt; see the notes after the results.", "values": {"sites": {"Ni": {"Vzz_1e21_V_per_m2": -13.7, "asymmetry": 0.01, "isotope": "61Ni", "quadrupole_coupling_size_MHz": 53.8, "highest_NQR_line_MHz": 26.9}, "N": {"Vzz_1e21_V_per_m2": -5.03, "asymmetry": 0.06, "isotope": "14N", "quadrupole_coupling_size_MHz": 2.49, "highest_NQR_line_MHz": 1.9}, "H1": {"Vzz_1e21_V_per_m2": 3.59, "asymmetry": 0.06, "isotope": "2H", "quadrupole_coupling_size_MHz": 0.248, "highest_NQR_line_MHz": 0.19}, "H2": {"Vzz_1e21_V_per_m2": 3.39, "asymmetry": 0.08, "isotope": "2H", "quadrupole_coupling_size_MHz": 0.234, "highest_NQR_line_MHz": 0.18}, "Br": {"Vzz_1e21_V_per_m2": -14.0, "asymmetry": 0.26, "Vzz_axis": "along a", "isotope": "79Br", "quadrupole_coupling_size_MHz": 104, "highest_NQR_line_MHz": 52.7}}}, "structure": {"cell": {"a": 8.286, "b": 8.116, "c": 3.833, "beta": 91.07}, "sites": [["Ni", "2a", 0, 0, 0], ["N", "4i", 0.2452, 0, 0.0048], ["H", "4i", 0.2922, 0, 0.7617], ["H", "8j", 0.207, 0.3995, 0.8709], ["Br", "4h", 0, 0.2238, 0.5]], "relaxed_in": "r²SCAN+U+rVV10 (U = 2.4 eV on Ni)", "starting_structure": "a calculated one from the Alexandria database"}, "ground_state": {"method": "r²SCAN+U+rVV10", "program": "our DFT code", "energy_above_hull_meV_per_atom": 0, "magnetic_order": "antiferromagnetic"}, "notes_on_the_results": {"notes": ["By Löwdin's projections, Br's p orbital along the axis of Vzz holds 1.94 electrons, and the two across it 1.84 each on average. These counts move charge from anions to cations, so they compare only between sites with like neighbours, and to about 0.03 electron. In our tests an imbalance of under 0.2 electron followed the gradient poorly.", "The remaining notes are on the crystal's structure and ground state.", "The lowest calculated mixture of competing phases rests on the fitted energy of Ni, with which that metal's compounds are usually off by 0.1 eV for each of its atoms, and seldom by over 0.3. Alloys and other metal-rich compounds of Ni are left out in r²SCAN+U+rVV10, and one of them might lower the mixture."]}, "run_times": {"this_property": ["Our DFT code, r²SCAN+U+rVV10 single point with electric field gradients (22 atoms, 160 k-points, spin-polarised): 19 s on 16 vCPUs (AMD EPYC).", "Our DFT code, r²SCAN+U+rVV10 single point (22 atoms, 160 k-points, spin-polarised): 20 s on 16 vCPUs (AMD EPYC).", "Together these used 10 vCPU-minutes."]}}